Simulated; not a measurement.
{"formula": "Pd2PtSi", "space_group": "Fmmm", "property": "Bader charges", "method": {"name": "r²SCAN, with Bader's analysis of the density", "program": "our DFT code", "known_error": "In our tests on over 100 crystals, our DFT code's and VASP's mean charges of an element differed by 0.01 e in the median, and by about 0.3 e at most, in perchlorates, where our DFT code's match a calculation with all the electrons."}, "notes": ["Sites are numbered by element in the order of the structure's list, and are given only where an element's atoms differ by 0.05 e or more.", "A Bader charge is not an oxidation state: in a salt it's usually smaller, and in an alloy it also counts how the atoms share the space.", "Our own script averages the atoms' charges, and gives any maximum of the density on a bond between two like atoms of a non-metal or metalloid to those atoms.", "Electrons between the atoms, as in an electride, count as an atom's unless the density has a maximum there.", "The values leave out spin–orbit coupling."], "values": {"mean_charges_e": {"Pd": -0.22, "Pt": -0.8, "Si": 1.24}, "charges_of_unlike_sites_e": {"Pd1": -0.15, "Pd2": -0.29}, "mean_basin_volumes_Å3": {"Pd": 15.1, "Pt": 17.9, "Si": 9.8}}, "structure": {"cell": {"a": 7.688, "b": 7.751, "c": 7.772}, "sites": [["Pd", "8f", 0.25, 0.25, 0.25], ["Pd", "8h", 0, 0.1803, 0], ["Pt", "8g", 0.3161, 0, 0], ["Si", "8i", 0, 0, 0.2525]], "relaxed_in": "r²SCAN", "starting_structure": "a calculated one from the Alexandria database"}, "ground_state": {"method": "r²SCAN", "program": "our DFT code", "energy_above_hull_meV_per_atom": 78, "magnetic_order": "none"}, "run_times": {"this_property": ["Our DFT code, r²SCAN single point with Bader charges (8 atoms, 9×9×9 k-mesh): 35 s on 4 vCPUs (Intel Xeon)."]}}